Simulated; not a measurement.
{"formula": "NaTlBeI4", "space_group": "P2_1/m", "property": "relaxed structure and formation energy", "method": {"name": "r²SCAN+rVV10", "program": "our DFT code"}, "notes": ["A learned potential took the relaxation's first steps, and DFT finished it. No distortion of lower symmetry was looked for, except any that an order of spins or orbitals brings, so the crystal may be unstable against one.", "The values with spin–orbit coupling rest on a further run, with no atom moved. All the others leave it out. In our tests on six compounds, our DFT code and VASP differed by 0.01 eV per atom on average in the coupling's effect on the formation energy.", "The hull is built from a list of measured and predicted phases of these elements, in the same method. Most of those were relaxed by a learned potential and then loosely by DFT, which in a few left the potential's cell as it was.", "Without spin–orbit coupling, which lowers free atoms of Tl, Pb, Bi and Po, the cohesive energy is too high.", "A label such as I1 counts that element's sites, in the structure's order.", "The formation energy is relative to bcc Na, hcp Tl, hcp Be and solid I₂.", "Our list of phases has no other structure of this formula, so none was compared.", "Without spin–orbit coupling, the gap in r²SCAN+rVV10 of a halide of Tl or Pb is typically about 10% too narrow.", "With spin–orbit coupling a gap in r²SCAN+rVV10 is usually too narrow, so it needn't be nearer the real one than the gap without."], "values": {"formation_energy_eV_per_atom": -0.893, "energy_above_hull_meV_per_atom": 19, "cohesive_energy_eV_per_atom": 2.78, "band_gap_eV": 3.38, "gap_is_direct": true, "least_direct_gap_eV": 3.38, "density_g_per_cm3": 5.05, "volume_Å3_per_atom": 34.98, "magnetic_order": "none", "formation_energy_with_spin_orbit_eV_per_atom": -0.854, "band_gap_with_spin_orbit_eV": 2.98, "least_direct_gap_with_spin_orbit_eV": 2.99, "dimensions_of_bonding": 3, "is_polar": false, "nearest_neighbours_Å": {"Be–I": 2.41, "Na–I": 3.14, "Tl–I": 3.45}, "neighbours": {"Na": "6 I at 3.14 to 3.35 Å [NaI₆ trigonal prism]", "Tl": "8 I (6 at 3.45 to 3.54 and 2 at 4.03 Å) and 1 Be at 4.00 Å [1 more I at 4.52 Å]", "Be": "4 I (1 at 2.41, 1 at 2.42 and 2 at 2.43 Å) [BeI₄ tetrahedron, angles 104 to 113°]", "I1": "1 Be at 2.41 Å, 1 Na at 3.14 Å and 1 Tl at 3.45 Å", "I2": "1 Be at 2.42 Å, 1 Na at 3.21 Å and 3 Tl (1 at 3.54 and 2 at 4.03 Å)", "I3": "1 Be at 2.43 Å, 2 Na at 3.32 and 3.35 Å and 2 Tl at 3.51 and 3.53 Å"}, "shortest_distances_of_other_pairs_Å": {"Na–Be": 3.8}, "lowest_mixture_of_other_formulas": [{"formula": "Tl2BeI4", "space_group": "P2_1", "share_of_atoms": 0.5, "formation_energy_eV_per_atom": -0.705, "structure_is_by_analogy": true}, {"formula": "NaI", "space_group": "Fm-3m", "share_of_atoms": 0.286, "formation_energy_eV_per_atom": -1.472, "structure_is_from": "the Materials Project"}, {"formula": "BeI2", "space_group": "I4_1/acd", "share_of_atoms": 0.214, "formation_energy_eV_per_atom": -0.65, "structure_is_from": "the Materials Project"}], "energy_above_that_mixture_meV_per_atom": 19}, "structure": {"cell": {"a": 7.32, "b": 7.741, "c": 9.07, "beta": 107.69}, "sites": [["Na", "2e", 0.2385, 0.25, 0.0604], ["Tl", "2e", 0.2456, 0.25, 0.5625], ["Be", "2e", 0.7837, 0.25, 0.1886], ["I", "2e", 0.584, 0.25, 0.9233], ["I", "2e", 0.599, 0.25, 0.3695], ["I", "4f", 0.0026, 0.5026, 0.7642]], "relaxed_in": "r²SCAN+rVV10", "before_relaxation": {"source": "a calculated one from the Alexandria database", "space_group": "P2_1/m", "cell": {"a": 7.54, "b": 7.933, "c": 9.301, "beta": 107.57}, "sites": [["Na", "2e", 0.2378, 0.25, 0.0586], ["Tl", "2e", 0.2456, 0.25, 0.5635], ["Be", "2e", 0.7768, 0.25, 0.1875], ["I", "2e", 0.5842, 0.25, 0.928], ["I", "2e", 0.5921, 0.25, 0.3602], ["I", "4f", 0.0139, 0.5075, 0.7653]]}}, "notes_on_the_results": {"notes": ["Through its 6 I, Na shares faces with 2 Tl, edges with 2 Na and 2 Be, and corners with 6 Tl and 2 Be. Through its 8 I, Tl shares faces with 2 Na, edges with 4 Tl and 3 Be, and corners with 6 Na, 2 Tl and 2 Be. Through its 4 I, Be shares edges with 2 Na and 3 Tl, and corners with 2 Na and 2 Tl.", "No moments survive from a start with parallel spins.", "The band gap is direct, at Γ."], "on_the_method": {"known_error": "On compounds with a large volume per atom in our tests, it missed measured formation enthalpies by 0.06 eV per atom and volumes by 1.7% on average. Its competing phases and elements may have used any of our builds. Put on one zero, their energies agreed within 0.13 meV per atom in nine of ten, but about one magnetic run in fifty ended in another state."}}, "run_times": {"relaxation_and_ground_state": ["The learned potential PET-MAD, first guess at the structure, which DFT may not use (14 atoms): 12 s on 4 vCPUs (AMD EPYC).", "Our DFT code, r²SCAN+rVV10 single point (14 atoms, 3×3×3 k-mesh, spin-polarised): 12 s on 16 vCPUs (Intel Xeon).", "Our DFT code, r²SCAN+rVV10 single point (14 atoms, 18 k-points): 19 s on 4 vCPUs (Intel Xeon).", "Our DFT code, r²SCAN+rVV10 relaxation, 2 runs (14 atoms): 17 s (3×3×3 k-mesh, 6 steps) and 20 s (80 k-points, 2 steps) on 16 vCPUs (Intel Xeon).", "Our DFT code, r²SCAN+rVV10 single point with band energies (14 atoms, 24 k-points, bands at 73 k-points): 25 s on 16 vCPUs (Intel Xeon).", "Our DFT code, r²SCAN+rVV10 single point with band energies (14 atoms, 24 k-points, bands at 5 k-points): 26 s on 4 vCPUs (Intel Xeon).", "Our DFT code, r²SCAN+rVV10+SOC single point with band energies, 2 runs (14 atoms, 18 k-points): 21 s (bands at 12 k-points) and 29 s (with a search for the band edges over many further k-points) on 16 vCPUs (Intel Xeon).", "Together these used 37 vCPU-minutes."]}}